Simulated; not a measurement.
{"formula": "BaTh(PO4)2", "space_group": "C2/c", "property": "large polarons", "method": {"name": "r²SCAN, by Fröhlich's model and Feynman's solution of it, from the band masses, the Born charges and the vibrations at Γ", "program": "dft", "known_error": "In our tests on six simple semiconductors and halides, the electrons' coupling lay within 20% of the value that follows from measurements in five (listed by Devreese, arXiv:cond-mat/0004497) and was half of it in CuCl (whose measured phonon we took from memory), and holes, edges of d or f bands and compounds of Pb, Bi or Po weren't tested."}, "notes": ["Spin–orbit coupling is left out. Where an edge is made of the levels of Th, other than s levels, it can change that carrier's mass severalfold, and the other values change with the mass.", "Masses are in electron masses, at the polar phonons' energy from each band edge, and α is the Fröhlich coupling. The model leaves out short-range forces, which can trap a carrier whatever its α.", "Here k is in the reciprocal vectors of the cell that is given.", "The remaining notes are on the crystal's structure and ground state.", "The gap in r²SCAN is typically 20 to 30% too narrow, by our tests.", "With spin–orbit coupling a gap in r²SCAN is usually too narrow, so it needn't be nearer the real one than the gap without."], "caution": "Some of these results are doubtful; see the notes after them.", "values": {"electron_frohlich_coupling": null, "electron_polaron_binding_meV": null, "electron_polaron_mass_m_e": null, "hole_frohlich_coupling": null, "hole_polaron_binding_meV": null, "hole_polaron_mass_m_e": null, "mean_longitudinal_polar_phonon_meV": 45}, "structure": {"cell": {"a": 12.769, "b": 5.453, "c": 9.544, "beta": 101.76}, "sites": [["Ba", "4c", 0.25, 0.25, 0], ["Th", "4e", 0, 0.1774, 0.25], ["P", "8f", 0.0919, 0.2654, 0.6089], ["O", "8f", 0.0267, 0.1905, 0.9116], ["O", "8f", 0.1112, 0.4819, 0.1801], ["O", "8f", 0.1274, 0.2775, 0.4641], ["O", "8f", 0.1537, 0.0603, 0.7034]], "relaxed_in": "r²SCAN", "starting_structure": "a calculated one from the Materials Project"}, "ground_state": {"method": "r²SCAN", "program": "dft", "energy_above_hull_meV_per_atom": 0, "magnetic_order": "none"}, "notes_on_the_results": {"notes": ["ε∞ is 3.15 and ε₀ is 14.5, and 1/ε∞ − 1/ε₀, as a mean over directions, is 0.247. The longitudinal polar modes that screen most lie between 16 and 139 meV. One mean stands for them only roughly.", "Electrons, at Γ: the conductivity mass is 28, and α uses ⟨√m⟩² = 31. Summed over the polar modes, α is 25.80, and with a mean phonon of 45 meV the length √(ħ/2mω) is 1.6 Å. The polaron is bound by 3330 meV, and its mass is 260000. The polaron's binding and mass are unsure, since so strongly coupled a carrier may well trap itself and hop, which a large polaron's model doesn't describe. None of these numbers for the electrons counts as a value, since in r²SCAN another valley at the zone-boundary point k = (0.5, 0.5, −0.5), or a flat stretch of the band, lies within 0.05 eV of their edge, and the model leaves that out.", "Holes, at the zone-boundary point k = (1, 0, 0): the conductivity mass is 3.5, and α uses ⟨√m⟩² = 4.6. Summed over the polar modes, α is 9.90, and with a mean phonon of 45 meV the length √(ħ/2mω) is 4.3 Å. The polaron is bound by 593 meV, and its mass is 1000. With the band's anisotropy, the coupling is taken to add to the polaron's mass as α = 12.06 would in a round band. By direction and band, the masses run from about 1.9 to 15 or more, so one mass stands for them only roughly. The polaron's binding and mass are unsure, since so strongly coupled a carrier may well trap itself and hop, which a large polaron's model doesn't describe. None of these numbers for the holes counts as a value, since in r²SCAN another valley at Γ, or a flat stretch of the band, lies within 0.05 eV of their edge, and the model leaves that out."]}, "run_times": {"this_property": ["r²SCAN DFPT Γ-point phonons, permittivity and Born charges with their ground state (24 atoms, 30 k-points, further k-points of its own for the field's response): 44 s on 16 vCPUs (AMD EPYC).", "r²SCAN single point with band energies, 2 runs (24 atoms, 30 k-points, bands at 105 k-points): 16 to 24 s each on 16 vCPUs (AMD EPYC).", "r²SCAN single point with band energies, 5 runs (24 atoms, 30 k-points): from 15 s to 18 s (both of those: bands at 7 k-points) on 4 vCPUs (AMD EPYC), summing to 81 s.", "Together these used 28 vCPU-minutes."]}}